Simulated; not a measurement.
{"property": "core-level binding energies and their shifts (XPS)", "surface": "α-cristobalite SiO₂(101) with 4.9 single silanols per nm²", "species": "XeF2 (xenon difluoride), after a reaction on the surface. It is split into FHOXe (with OH from the slab, with no bond to the surface) and F (bonded to the surface's Si). Within the adsorbate 1 Xe–F bond opened. Within the slab 1 Si–O bond opened.", "structure_from": "r²SCAN+rVV10 in our DFT code relaxed it, after a search with a learned potential. That search was for the whole adsorbate and met this product on the way, so other products may lie lower, and the barrier to it wasn't calculated. In that functional it lies at -0.83 eV from the clean slab and the free adsorbate.", "series": ["Core levels of the products of the adsorption of fluorinating gases on α-cristobalite SiO₂(101) with 4.9 single silanols per nm², changing the gas", "Core levels of the products of the adsorption of XeF2 on hydroxylated crystalline oxides, changing the oxide", "Core levels of the products of the adsorption of XeF2 on hydroxylated SiO₂, changing its form and face", "Core levels of the products of the adsorption of XeF2 on the metals, nitrides and oxides that meet in selective deposition, changing the surface", "Core levels of the products of the adsorption of XeF2 on α-cristobalite SiO₂(101), changing how the surface is ended"], "slab": "The slab was cut from the bulk crystal, with two sheets of tetrahedra. Its lowest layers are held at the bulk's places, and their cut bonds are capped with H. Its top was annealed with the learned potential PET-MAD-S 1.6, and r²SCAN+rVV10 then chose among several forms. Here its cell has 64 O, 32 Si, 16 H, Xe and 2 F in all, on 1.63 nm², which makes 0.61 of the added species per nm².", "definition": "A binding energy is the energy that takes one electron out of that atom's core shell, with the other electrons relaxed and the nuclei held, as in the main line of an X-ray photoelectron spectrum (XPS). It counts from the clean face's vacuum level, with the substrate's own lines held where they are on the clean face, as spectra are aligned in practice. A measured spectrum counts from the sample's Fermi level, and so lies several eV lower, so it's the distances between the lines here, the substrate's included, that compare with one. A shift is this line less the other, so that a positive one is a higher binding energy. Its initial-state part is the change in the depth of the shell's Kohn–Sham level without a hole, and its final-state part is the rest, which is negative where the hole is better screened. Satellites, multiplets and vibrations are left out.", "method": "Plane-wave PAW DFT in VASP 6.6.1, in r²SCAN, HSE06 and PBEsol, all on that one structure, with a cutoff of 450 eV, real-space projectors, Gaussian smearing of 0.05 eV, the Γ point, and the Coulomb kernel cut off across the vacuum. The PAW files are O, Si_GW, H, Xe_GW and F. Each energy is the difference of two self-consistent total energies, with and without the hole (ΔSCF). The hole is spherical and has no spin, and the rest of the core is frozen. The runs have no spin. The electron leaves the slab. Our own classical correction turns the thin slab, with a hole in every cell, into a thick solid with one hole. It treats the hole as a charge in a layered dielectric (after Komsa and Pasquarello, Phys. Rev. Lett. 110, 095505, 2013), whose permittivity is the slab's own answer to a field in r²SCAN. With a hole the bands' fillings are held, with few or no empty bands, so VASP's warnings of too few bands and of their order are expected. The energy is minimised until a step gains under 3 meV, or for at most 16 steps (twice, if those still gain over 30), in PBEsol from the ground state's orbitals, and then in each other functional from the last one's. That aims at the state which grows out of the ground state, though where the hole pulls an empty level down, electrons can drift into it. Charges are Bader's, from critic2, and count the hole's own. They're only a rough guide to a shift, since a hole makes its atom's basin swell, and the border between two atoms of one element moves easily. So a species' gain of Bader electrons overstates what the hole draws from the slab, most of all where its atom is bonded to the surface. A bond here is a distance within about 0.4 Å of the sum of two covalent radii.", "scale": "The calculation gives only differences, so each functional is made to match one measured line of each element, which no shift depends on: Xe 3d5/2 at 676.7 eV in Xe gas (as given by Schippers et al., 2014); F 1s at 694.31 eV in HF gas (as given by Beach, 1985); Si 2p3/2 at 107.1 eV in SiH4 gas (our estimate from the 107.3 eV that Ozaki et al., 2016 give for Si 2p, which we take for the doublet's centre); O 1s at 539.9 eV in H2O gas (as given by Ozaki et al., 2016).", "known_errors": "Our lab check was on OH, water and small molecules on oxides, half of them on TiO₂. r²SCAN missed 14 measured shifts between two lines of one element in one sample by 0.30 eV on average, or 11% of their mean size (HSE06 by 0.31 eV and PBEsol by 0.29 eV), and by 1.1 at most, and had the right sign in 14 of the 14 of 0.2 eV or more. It missed 4 distances between lines of unlike elements by 0.34 eV on average, or 0.16% (HSE06 by 0.26 eV and PBEsol by 0.53 eV), and by 0.5 at most. That met our own marks. It had no case like this one, with such a species on this sort of substrate, so these values' errors may be larger. On the molecules by which we chose the PAW files, r²SCAN's shifts differed on average from those of all-electron PySCF, whose whole core relaxes, by 0.04 eV for Xe (1%; 2 molecules; 0.05 eV in the final-state part alone), 0.03 eV for F (3%; 8 molecules; 0.01 eV in the final-state part alone), 0.18 eV for Si (7%; 6 molecules; 0.11 eV in the final-state part alone) and 0.03 eV for O (2%; 8 molecules; 0.05 eV in the final-state part alone). In tests on a few insulators and semiconductors, a line moved by 0.03 eV on average and 0.16 at most with the holes twice as far apart, at the same coverage (21 holes, in PBEsol); by 0.03 eV on average and 0.10 at most with a thicker slab (9 holes, in PBEsol); by 0.01 eV on average and 0.08 at most with a finer k-mesh (15 holes, in PBEsol); by 0.03 eV on average and 0.13 at most with a cutoff of 600 eV and exact projectors (9 holes, in r²SCAN). Between our thin slabs of one compound, the distance of the substrate's own lines from each other varies by up to about 0.4 eV (0.7 in SrTiO₃). No shift of a surface species from a free molecule was checked against measurements, and such a one also has the error of the face's vacuum level. The lines are for this coverage, and include the field of the species in the other cells. In three PBEsol tests outside metals, a quarter of the coverage moved a line by 0.14 to 0.37 eV, or 14 to 27% of the species' change to the vacuum level. A line also depends on its structure: bonds 0.02 Å shorter moved one molecule's Hf 4f by 0.22 eV.", "substrate": {"about": "Its own lines are of a hole on one atom near the clean slab's middle, which is only 4 Å under its outermost atoms, moved by their initial-state shifts to the mean of that element's atoms there.", "binding_energy_eV": {"Si 2p3/2": {"r²SCAN": 108.64, "HSE06": 108.69, "PBEsol": 108.4}, "O 1s": {"r²SCAN": 537.97, "HSE06": 537.95, "PBEsol": 537.94}}, "electronic_permittivity_in_the_slab's_middle_in_r²SCAN": 2.2, "change_of_the_vacuum_level_from_the_clean_face's_in_r²SCAN_eV": 0.34}, "lines": [{"line": "Xe 3d5/2", "atom": "Xe1", "which_is": "Xe in FXe, bonded to F, and to O of the surface", "atoms_like_it_with_itself": 1, "bond_lengths_ang": {"F": [2.02], "surface O": [2.08]}, "height_over_the_clean_face's_outermost_heavy_atom_ang": 2.8, "doubt": "Its energy was slow to settle, probably as electrons drifted into a level that the hole pulls down. So every functional's value may include some or all of that transfer, and a measured line may be split, or lie higher. ", "binding_energy_eV": {"r²SCAN": 678.09, "HSE06": 678.31, "PBEsol": 677.96}, "shifts": [{"from": "free XeF2's Xe bonded to 2 F", "eV": {"r²SCAN": -1.52, "HSE06": -1.52, "PBEsol": -1.51}, "initial-state_part_in_r²SCAN_eV": -0.6, "final-state_part_in_r²SCAN_eV": -0.92}], "in_r²SCAN": {"bader_charge_without_and_with_the_hole_e": [1.09, 1.53], "species'_gain_of_bader_electrons_with_the_hole": 0.38, "correction_for_the_hole's_images_already_included_eV": 2.35}}, {"line": "F 1s", "atom": "F2", "which_is": "F, bonded to Si of the surface", "atoms_like_it_with_itself": 1, "bond_lengths_ang": {"surface Si": [1.58]}, "height_over_the_clean_face's_outermost_heavy_atom_ang": -0.3, "binding_energy_eV": {"r²SCAN": 692.5, "HSE06": 692.46, "PBEsol": 692.39}, "shifts": [{"from": "free XeF2's F bonded to Xe", "eV": {"r²SCAN": 1.15, "HSE06": 1.24, "PBEsol": 0.93}, "initial-state_part_in_r²SCAN_eV": 0.77, "final-state_part_in_r²SCAN_eV": 0.38}], "in_r²SCAN": {"bader_charge_without_and_with_the_hole_e": [-0.85, -0.02], "species'_gain_of_bader_electrons_with_the_hole": 0.12, "correction_for_the_hole's_images_already_included_eV": 2.04}}, {"line": "F 1s", "atom": "F3", "which_is": "F in FXe, bonded to Xe", "atoms_like_it_with_itself": 1, "bond_lengths_ang": {"Xe": [2.02]}, "height_over_the_clean_face's_outermost_heavy_atom_ang": 4.2, "binding_energy_eV": {"r²SCAN": 689.62, "HSE06": 689.49, "PBEsol": 689.75}, "shifts": [{"from": "free XeF2's F bonded to Xe", "eV": {"r²SCAN": -1.72, "HSE06": -1.73, "PBEsol": -1.71}, "initial-state_part_in_r²SCAN_eV": -0.88, "final-state_part_in_r²SCAN_eV": -0.84}], "in_r²SCAN": {"bader_charge_without_and_with_the_hole_e": [-0.62, 0.04], "species'_gain_of_bader_electrons_with_the_hole": 0.34, "correction_for_the_hole's_images_already_included_eV": 2.41}}, {"line": "Si 2p3/2", "atom": "Si4", "which_is": "surface Si bonded to 3 O, and to F of the species", "atoms_like_it_with_itself": 1, "bond_lengths_ang": {"O": [1.6, 1.6, 1.61], "species F": [1.58]}, "height_over_the_clean_face's_outermost_heavy_atom_ang": -1.8, "binding_energy_eV": {"r²SCAN": 109.1, "HSE06": 109.15, "PBEsol": 108.82}, "shifts": [{"from": "the substrate's own line", "eV": {"r²SCAN": 0.45, "HSE06": 0.46, "PBEsol": 0.42}, "initial-state_part_in_r²SCAN_eV": 0.26, "final-state_part_in_r²SCAN_eV": 0.19}], "in_r²SCAN": {"bader_charge_without_and_with_the_hole_e": [3.24, 3.54], "correction_for_the_hole's_images_already_included_eV": 1.95}}, {"line": "O 1s", "atom": "O5", "which_is": "surface O bonded to H, and to Xe of the species", "atoms_like_it_with_itself": 1, "bond_lengths_ang": {"H": [0.98], "species Xe": [2.08]}, "hydrogen_bonds": ["donated to O, 1.95 Å from the H", "accepted from O, 1.69 Å from the H"], "height_over_the_clean_face's_outermost_heavy_atom_ang": 1.4, "binding_energy_eV": {"r²SCAN": 537.54, "HSE06": 537.48, "PBEsol": 537.61}, "shifts": [{"from": "the substrate's own line", "eV": {"r²SCAN": -0.43, "HSE06": -0.47, "PBEsol": -0.33}, "initial-state_part_in_r²SCAN_eV": 0.13, "final-state_part_in_r²SCAN_eV": -0.56}], "in_r²SCAN": {"bader_charge_without_and_with_the_hole_e": [-1.09, -0.76], "correction_for_the_hole's_images_already_included_eV": 2.31}}], "agreement_of_the_functionals": {"shifts_whose_sign_they_agree_on": 5, "shifts_whose_sign_they_disagree_on": 0, "their_mean_span": "0.11 eV, or 10% of the shifts' mean size"}, "clean_face's_top_atoms'_binding_energies_in_r²SCAN_eV": ["O bonded to H and Si, 0.3 Å deep: 538.52", "Si bonded to 4 O, 1.4 Å deep: 108.74", "O bonded to 2 Si, 1.3 Å deep: 538.13", "Si bonded to 4 O, 1.8 Å deep: 108.64", "O bonded to 2 Si, 1.9 Å deep: 538.04", "Si bonded to 4 O, 2.3 Å deep: 108.73", "O bonded to 2 Si, 2.9 Å deep: 537.98", "Si bonded to 4 O, 2.9 Å deep: 108.63"], "structure": {"about": "In Å, with z along the outward normal. The atoms with lines are numbered, and the rest of the species and the slab's nearest atoms follow.", "cell_ang": [[12.857, 0.0, 0.0], [-2.052, 12.692, 0.0], [0.0, 0.0, 23.0]], "atoms": ["Xe1 0.00 0.00 0.00", "F2 -0.64 -0.90 -3.14", "F3 -0.85 -1.14 1.44", "Si4 -0.72 -1.46 -4.62", "O5 0.86 1.22 -1.45", "H 1.47 0.64 -1.93", "O -2.23 -1.87 -4.97", "O 0.15 -2.80 -4.69", "O -0.14 -0.33 -5.60", "H -0.25 2.17 -2.30", "O -0.92 2.74 -2.75", "O 2.89 -0.43 -2.74", "Si -3.71 -1.22 -5.11", "Si 0.05 -4.37 -5.08", "Si 0.66 1.08 -5.65", "O 1.86 1.11 -4.56", "O -3.54 0.34 -4.71", "H 2.98 -1.38 -2.66"]}, "run_times": ["the ground state of a slab in VASP, in PBEsol and then r²SCAN and then HSE06, with its answer to a field (115 atoms): 1,928 s on 16 vCPUs (AMD EPYC).", "a core hole of a slab in VASP, in PBEsol and then r²SCAN and then HSE06, 5 runs (115 atoms): 722 to 965 s each on 16 vCPUs (AMD EPYC)."]}